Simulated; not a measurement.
{"subject": "Segregation of Ta in place of Cu to the coincidence interface of Al-terminated θ-CuAl2(001) with O-terminated α-quartz SiO2(0001)", "series": ["Guests in place of Cu at the coincidence interface of Al-terminated θ-CuAl2(001) with O-terminated α-quartz SiO2(0001), in which the guest changes", "Ta in place of Cu at the interfaces of CuAl2 (θ phase), in which the other material or the faces that meet changes"], "method": "Plane-wave PAW r²SCAN, at a cutoff of 540 eV, with no spin–orbit coupling, zero-point energy or entropy. The periodic cell has 175 sites and one guest for every 1.08 nm² of the interface, 8.5 Å from its images. Its size is fixed, and its second interface, whose atoms are held, is 12.2 Å away across the CuAl2. The learned potential PET-MAD proposed forms at the interface from 35 starts. r²SCAN relaxed 6 of those forms, mostly the likeliest to be lowest. The perfect crystal, in a cell of 96 sites, was searched likewise. Throughout, the perfect crystal included, the guest replaces one Cu atom. It may prefer another sort of site, which isn't compared here. A guest beside a vacancy wasn't tried, and a large one may lie lower there. Nor was it tried on the sites of the SiO2 or inside that, where it may lie lower. Relaxations ran to 0.015 eV/Å, looser than the program's default, on 4 k-points with a Gaussian smearing of 0.25 eV. Each energy is a single point on 22 k-points, at a smearing of 0.15 eV, with a search for lower electronic states, extrapolated to no smearing. In those the program solves a few k-points and interpolates to the rest, which isn't its default, and the search's trials take a coarser mesh. The other cells' meshes are about as dense. The other methods are such single points on r²SCAN's lowest structures, scaled to their own volume of CuAl2: PBEsol (510 eV, lengths × 1.0011) and RPBE (510 eV, lengths × 1.0199). Neighbours are an element's atoms up to 1.25 times as far as its nearest. A Bader charge is left out where the program warned that the basins are ill-defined. A segregation energy is a form's energy less that of the guest's lowest form in the perfect crystal, so a negative one means that the interface binds it. Whether the guest would dissolve or precipitate isn't tested.", "known_errors": "In our tests on 6 cases at interfaces, twice the area moved the lowest segregation energy by 0.04 eV on average (8% of the mean size, and at most 0.11 eV), and the change in the work of separation by 0.07 eV on average (8% of the mean size, and at most 0.18 eV). Harder searches on other potentials found a form over 0.05 eV lower, in the bulk or at the interface, in none of 20 random cases, and on the faces in 4 of 20. None of those tests had a compound wire or SiO2. ", "lab_check": "Too few measurements could be compared to pass or fail our segregation energies at interfaces. Against the only one, a loosely measured enthalpy at Al's interface with Al₂O₃, r²SCAN bound the guest too weakly, by 57% of the measured size.", "clean_interface": {"method": "r²SCAN", "surface_cells_of_wire_and_partner": [3, 5], "angle_between_their_shortest_lattice_vectors_deg": 15.0, "wire_strain_percent": 0, "partner_principal_strains_percent": [3.5, -0.4], "wire_thickness_A": 12.2, "partner_thickness_A": 10.4, "wire_atoms_in_a_full_layer": 18, "wire_atoms_added_at_the_interface": 0, "wires_outer_layers": [{"atoms": 18, "spacing_from_the_partners_first_layer_A": 1.9}], "pairs_across_the_interface": {"Al-O": {"shortest_A": 1.76, "within_2.24_A": {"pairs_per_nm2": 16.7, "mean_A": 1.89}}, "Al-Si": {"shortest_A": 2.87}, "Cu-O": {"shortest_A": 3.07}, "Cu-Si": {"shortest_A": 4.09}}, "work_of_separation_J_m2": 5.77, "work_of_adhesion_against_a_perfect_face_J_m2": 5.77, "work_of_parting_one_layer_within_the_wire_J_m2": 2.42, "bonds_that_the_partners_bare_face_formed_A": {"O-O": [1.45, 1.6, 1.61, 1.61]}, "partner": "Every layer of it has distorted, by 0.38 to 1.07 Å.", "found_by": "learned potentials' searches over translations and the number of the wire's formula units, with the lowest forms relaxed in r²SCAN. The orientation and termination were chosen, and the interface was kept sharp."}, "in_the_perfect_crystal": [{"form": "in place of Cu", "r²SCAN": {"site_without_the_guest": {"neighbours": "2 Cu at a mean 2.40 Å and 8 Al at a mean 2.56 Å", "Voronoi_volume_A3": 12.1}, "guest_to_neighbours_A": {"Cu": [2.46, 2.46], "Al": [2.67, 2.67, 2.67, 2.67, 2.67, 2.67, 2.67, 2.68]}, "guest_Voronoi_volume_A3": 13.7, "largest_move_of_the_host_A": 0.12, "guest_Bader_charge_e": -1.42}}], "at_the_interface": [{"form": "in place of Cu, 1.8 Å from the plane (the roomiest site)", "such_places_per_nm2": 0.93, "r²SCAN": {"site_without_the_guest": {"neighbours": "8 Al at a mean 2.65 Å, 1 Cu at a mean 2.55 Å and 3 O at a mean 3.52 Å", "Voronoi_volume_A3": 15.7}, "guest_off_that_site_A": 0.7, "guest_to_neighbours_A": {"Al": [2.65, 2.66, 2.68, 2.74, 2.83, 2.96, 3.0, 3.09, 3.13], "Cu": [2.77, 3.31], "O": [3.45, 3.7, 3.99, 4.06, 4.11, 4.2]}, "guest_Voronoi_volume_A3": 17.9, "largest_move_of_the_host_A": 0.66, "segregation_energy_eV": -1.31}}, {"form": "in place of Cu, 1.9 Å from the plane", "such_places_per_nm2": 0.93, "r²SCAN": {"site_without_the_guest": {"neighbours": "7 Al at a mean 2.59 Å and 1 Cu at a mean 2.58 Å", "Voronoi_volume_A3": 15.6}, "guest_off_that_site_A": 0.38, "guest_to_neighbours_A": {"Al": [2.57, 2.64, 2.67, 2.68, 2.7, 2.71, 2.75, 2.76], "Cu": [2.68]}, "guest_Voronoi_volume_A3": 16.1, "largest_move_of_the_host_A": 0.56, "segregation_energy_eV": -1.13}}, {"form": "in place of Cu, 2.1 Å from the plane", "such_places_per_nm2": 0.93, "r²SCAN": {"site_without_the_guest": {"neighbours": "7 Al at a mean 2.58 Å, 1 Cu at a mean 2.49 Å and 4 O at a mean 3.64 Å", "Voronoi_volume_A3": 15.2}, "guest_off_that_site_A": 0.44, "guest_to_neighbours_A": {"Al": [2.56, 2.63, 2.68, 2.69, 2.78, 2.79, 2.83, 2.89], "Cu": [2.69, 3.35]}, "guest_Voronoi_volume_A3": 17.0, "largest_move_of_the_host_A": 0.58, "guest_Bader_charge_e": -1.01, "segregation_energy_eV": -0.81}}, {"form": "in place of Cu, 2.1 Å from the plane", "such_places_per_nm2": 0.93, "r²SCAN": {"site_without_the_guest": {"neighbours": "1 Cu at a mean 2.37 Å, 7 Al at a mean 2.46 Å and 3 O at a mean 3.41 Å", "Voronoi_volume_A3": 12.9}, "guest_off_that_site_A": 0.99, "guest_to_neighbours_A": {"Al": [2.53, 2.56, 2.6, 2.64, 2.68, 2.83, 2.84, 3.05, 3.1], "Cu": [2.7]}, "guest_Voronoi_volume_A3": 16.0, "largest_move_of_the_host_A": 0.88, "segregation_energy_eV": -0.79}}, {"form": "in place of Cu, 2.2 Å from the plane", "such_places_per_nm2": 0.93, "r²SCAN": {"site_without_the_guest": {"neighbours": "8 Al at a mean 2.51 Å, 1 Cu at a mean 2.43 Å and 3 O at a mean 3.39 Å", "Voronoi_volume_A3": 12.6}, "guest_off_that_site_A": 0.34, "guest_to_neighbours_A": {"Al": [2.47, 2.6, 2.61, 2.63, 2.63, 2.67, 2.73, 2.74, 2.77], "Cu": [2.58]}, "guest_Voronoi_volume_A3": 14.4, "largest_move_of_the_host_A": 1.35, "segregation_energy_eV": -0.29}}], "lowest_form": {"segregation_energy_eV": {"r²SCAN": -1.31, "PBEsol": -1.01, "RPBE": -0.9}, "agreement": "The methods agree on the sign. In r²SCAN, PBEsol and RPBE the interface binds the guest. They span 0.41 eV, or 31% of the largest."}, "cohesion": {"method": "The cell is parted between its two materials by 13 Å of vacuum, with a dipole correction, and relaxed. The change in the work of separation is the guest's energy on the faces less that in its lowest form at the interface (Rice and Wang's measure), so a positive one strengthens it and a negative one embrittles it. This is ideal brittle parting, with no plasticity, and it matters only as far as the guest gathers there. r²SCAN relaxed 3 of the potential's forms on the faces. The two materials stay joined at the cell's second interface.", "lab_check": "This sort missed its lab check, of the sign of a guest's effect on adhesion. With the guest in the lowest form that counted on either face, r²SCAN (in some cases r²SCAN+rVV10) had the right sign in 12 of 13 cases where it lowers a measured adhesion, and in 6 of 11 where it raises one (3 of 11 before we found values on oxides' faces unsound, and stopped counting them). With the guest kept on the wire's face those were 9 of 13 and 9 of 11. Most of the measurements are loose, and a bare face can be far more reactive than a real one.", "doubts": ["The bare oxygen-rich face is far more reactive than a real one, and the lowest way of pairing its oxygens wasn't searched for.", "Some of these results are doubtful; see the notes after them."], "with_the_guest_on_the_face_of_the_wire": {"form": "in place of Cu, 0.7 Å beneath the outermost plane of the face of CuAl2", "r²SCAN": {"site_without_the_guest": {"neighbours": "1 Cu at a mean 2.47 Å and 8 Al at a mean 2.55 Å", "Voronoi_volume_A3": 14.1}, "guest_off_that_site_A": 0.54, "guest_to_neighbours_A": {"Al": [2.64, 2.65, 2.67, 2.68, 2.74, 2.74, 2.78, 2.88, 2.98], "Cu": [2.72]}, "guest_Voronoi_volume_A3": 17.6, "largest_move_of_the_host_A": 1.02, "change_in_work_function_eV": 0.07, "segregation_energy_eV": -0.97}, "change_in_work_of_separation_eV_per_guest": {"r²SCAN": 0.33, "PBEsol": 0.31, "RPBE": 0.17}, "at_this_coverage": {"r²SCAN": {"J_m2": 0.05, "percent_of_the_clean_work": 0.8}}, "agreement": "The methods agree on the sign. In r²SCAN, PBEsol and RPBE it raises the work of this parting, which may not be the easiest. They span 0.16 eV, or 48% of the largest."}, "with_the_guest_on_the_face_of_the_other_material": "No value is given. That parting may be the easier one.", "notes_on_the_results": {"doubts": ["A form that counts on the faces moves three or more of the host's atoms by over 0.6 Å in this narrow cell, so its energy may depend on the coverage. ", "In r²SCAN, PBEsol and RPBE, on the faces, the cell without the guest is magnetic, and the guest can change its moments.", "The clean CuAl2 parts more easily within itself, so this isn't where the joint would break, and its own atoms may also gain by staying on the other face.", "So its faces are metastable, and the value of a guest that disturbs them is unsure by up to about 2.6 eV."]}}, "structure": {"about": "The lowest form at the interface, relaxed in r²SCAN, in Å, from the guest outwards. The interface is normal to z.", "cell": [[6.001, 6.001, 0.0], [-12.001, 6.001, 0.0], [0.117, 0.661, 22.618]], "atoms": "Ta 0.00 0.00 0.00; Al -1.34 -1.62 -1.61; Al -0.08 1.97 -1.79; Al -0.73 1.88 1.77; Al 2.17 1.20 1.17; Cu 0.59 -0.34 -2.69; Al -0.10 -2.77 0.60; Al 2.48 0.60 -1.50; Al 2.16 -1.60 1.34; Al 1.68 -2.18 -1.41; Al -2.97 0.34 0.91; Cu -1.98 2.64 -0.22; O -0.95 -2.39 2.30; Al -3.00 0.67 -1.70; Al -2.50 -2.13 1.37; O 2.94 -0.14 2.24; O 1.57 -2.24 2.91; Si 0.11 -2.04 3.50; O -1.66 1.82 3.23; O -0.19 -0.54 4.07; O 0.11 3.43 2.42; Al -1.38 0.67 -3.98; O 2.51 2.64 2.36; Cu 3.85 2.25 -0.42; Cu -2.21 2.79 -2.76; Al -0.07 -4.25 -1.86; Al 1.65 1.76 -4.02; Al -0.26 -2.39 -4.07; Si 1.34 3.02 3.43; O -4.01 1.12 2.35; Cu 3.68 -3.06 -0.17; O 1.09 1.74 4.36; Al -0.32 4.70 1.18; Al -4.08 -2.27 -1.44; Al 2.73 -1.26 -3.88; Cu -5.00 -0.17 -0.40; Al 1.97 -4.58 0.75; Al 4.71 -1.21 -1.55; Al -1.07 4.77 -1.52; Si -3.17 1.66 3.66; Cu 0.72 -0.32 -5.10; Si 0.48 0.45 5.15; Al -3.18 -1.30 -4.02; Cu 3.69 2.56 -2.86; Si 4.25 -0.35 3.20; Al 5.38 0.68 0.64; Al -0.20 3.73 -3.99; Cu 3.71 -3.27 -2.67; O -0.15 -3.03 4.75; Al -3.22 4.65 0.58; Al -4.32 3.50 -1.74; O 5.43 -0.46 2.08; O -3.19 0.59 4.87; Cu -5.17 -0.24 -2.81; Al -5.58 1.42 1.44; Al 1.73 -4.25 -3.99; O 4.34 0.91 4.18; O 4.32 -1.73 4.00; Al -4.27 1.79 -4.04; O 1.65 -0.39 5.91; Al 4.69 0.58 -4.03; Al 5.79 -2.08 0.91; O -4.25 -1.69 4.25; O -0.58 0.99 6.22; Cu -2.29 2.79 -5.22; Al 2.93 -5.41 -1.65; Al -0.33 1.67 -6.19; O -3.84 3.05 4.18; Al -1.38 -1.17 -6.34; O 3.57 -4.25 3.70; Al -6.33 1.69 -1.45; Cu -2.32 -3.29 -5.37; Al 2.82 0.52 -6.11; Si -4.06 -0.62 5.45; Si 3.99 -3.11 4.77; Cu 6.95 -0.47 -0.61; Al 1.75 -2.28 -6.39; Al -3.18 4.81 -4.02; O 2.83 -2.81 5.83; O -2.31 5.18 4.28; O -6.71 0.15 2.36; Cu 3.72 -3.29 -5.12; O -2.04 3.25 6.06; Si -3.10 4.08 5.19; Al -3.26 0.82 -6.49; Si 2.17 -1.67 6.78; Cu -5.21 -0.24 -5.20; Al 5.77 -2.40 -3.90; Cu 6.76 -0.32 -2.91; Si -1.42 2.10 7.02; Al -0.18 -4.25 -6.22; O -3.33 -1.35 6.66; Si 5.04 1.75 5.38; Cu 0.72 -0.27 -7.54; O 3.91 2.31 6.39; Al 4.85 -1.41 -6.14; O 0.99 -2.43 7.58; Al -1.31 4.91 -6.21; O -5.50 -0.02 5.86; Al -4.43 -2.35 -6.32; Al -7.25 0.72 -3.97; Si -2.66 -2.59 7.44; O -2.60 1.28 7.80; O -0.43 2.89 8.01; O 3.30 -1.11 7.80; Al -4.33 3.73 -6.38; Cu -2.18 3.12 -7.69; Cu 6.79 -0.28 -5.28; O 6.06 0.76 6.12; Al 2.67 -5.18 -6.40; O -1.47 -1.98 8.35; Si -8.18 0.28 3.11; O -4.20 4.79 6.13; Al 0.13 2.11 -8.66; O 8.74 0.03 1.90; Al 0.00 -2.97 -8.47; O -6.68 2.37 5.51; O 2.20 2.70 8.33; Al 3.72 -0.68 -8.24; Si -6.18 1.26 6.58; Si 0.06 -2.14 8.87; Cu 3.69 -3.20 -7.72; Cu 3.99 1.77 -8.05; Al -6.35 1.71 -6.59; Al -0.89 -0.39 -9.28; O -5.12 2.01 7.54; Cu -5.25 -0.35 -7.71; Cu 1.91 -1.82 -9.12; O 0.75 -0.82 9.49; Si 0.77 2.88 9.08; Si -3.91 1.79 8.61; Cu -3.86 -2.65 -8.66; Si 4.51 -0.69 8.75; Si 6.95 -0.18 7.05; Al -4.31 2.25 -8.66; O 5.93 -0.98 8.03; Cu -2.11 1.72 -9.67; Al -3.51 -0.26 -9.43; O 4.41 0.84 9.23; O 0.52 1.69 10.13; Al 2.51 1.05 -10.02; O -3.41 3.13 9.31; O -7.46 0.60 7.30; Cu 5.87 -2.12 -8.40; O 0.05 -3.31 9.99; Cu -1.88 -2.57 -10.06; Si 3.47 -5.27 8.49; Al 2.33 -4.41 -9.40; O -4.50 0.74 9.67; O 3.85 -3.86 9.20; Si 0.69 0.20 10.74; O 0.75 4.26 9.89; Al -1.43 4.32 -9.83; Al 5.95 0.30 -9.21; O -0.70 -0.89 -10.99; O 1.89 -0.40 -10.93; O 4.45 -1.53 10.19; O 7.97 0.73 7.90; O -2.38 5.53 9.52; Cu -7.86 0.20 -8.24; O -3.73 -1.27 -10.91; Si -3.15 4.35 10.34; Al -6.27 0.89 -9.84; Si 4.93 1.65 10.55; Si 4.03 -3.10 10.60; Si -4.86 -0.43 10.72; O -2.24 3.34 -11.09; Cu 8.07 -0.96 -8.61; O 3.61 1.76 -11.31; O 2.67 -3.98 -11.08; O 5.49 -0.07 -11.01; Al 5.84 -1.99 -10.91; O -6.27 -0.66 -10.95; O 5.32 -3.92 -11.16; O 7.42 -1.19 10.83"}, "run_times": ["relaxations with the learned potential PET-MAD, which propose the guest's sites, 3 runs (96 to 175 atoms): 83 to 528 s each on 16 vCPUs (AMD EPYC, Intel Xeon).", "r²SCAN relaxation, 10 runs (96 to 175 atoms): 90 to 1,781 s each on 8 vCPUs (AMD EPYC, Intel Xeon, Intel Xeon 6975P-C).", "r²SCAN single point, with a search for lower electronic states, in the DFT code (96 atoms): 303 s on 8 vCPUs (AMD EPYC).", "r²SCAN single point, with a search for lower electronic states, in the DFT code (96 atoms): 177 s on 16 vCPUs (AMD EPYC).", "PBEsol stresses of the perfect crystal, for its lattice, in the DFT code (6 atoms): 51 s on 16 vCPUs (AMD EPYC).", "PBEsol single point, with a search for lower electronic states, in the DFT code, 2 runs (96 atoms): 140 to 264 s each on 8 vCPUs (AMD EPYC, AMD EPYC 9755).", "RPBE stresses of the perfect crystal, for its lattice, in the DFT code (6 atoms): 49 s on 16 vCPUs (AMD EPYC).", "RPBE single point, with a search for lower electronic states, in the DFT code, 2 runs (96 atoms): 136 to 315 s each on 8 vCPUs (AMD EPYC, AMD EPYC 9755).", "r²SCAN relaxation, 6 runs (175 atoms): 315 to 1,109 s each on 16 vCPUs (AMD EPYC, AMD EPYC 9755, Intel Xeon).", "r²SCAN single point, with a search for lower electronic states, in the DFT code, 9 runs (175 atoms): 33 to 119 s each on one H100.", "PBEsol single point, with a search for lower electronic states, in the DFT code, 3 runs (175 atoms): 26 to 59 s each on one H100.", "PBEsol single point, with a search for lower electronic states, in the DFT code, 2 runs (175 atoms): 20 to 58 s each on one H200.", "RPBE single point, with a search for lower electronic states, in the DFT code, 4 runs (175 atoms): 30 to 70 s each on one H100.", "r²SCAN relaxation (175 atoms): 36 s on one H200.", "r²SCAN relaxation, 6 runs (175 atoms): 34 to 66 s each on one H100.", "RPBE single point, with a search for lower electronic states, in the DFT code (175 atoms): 57 s on one H200."]}